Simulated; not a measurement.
{"formula": "YGaSe2", "space_group": "R-3m", "property": "refractive index and optical absorption", "method": {"name": "r²SCAN+rVV10 by independent particles, moved to HSE06's gap, without excitons, local fields, phonons or spin–orbit coupling", "program": "dft", "known_error": "In our tests on 54 crystals with direct gaps over 1.2 eV, it missed the refractive index measured below the gap by 3% on average, while Abbe numbers were about a quarter too high, and absorption near the edge was often only half the measured."}, "notes": ["Coordinates of k are in the reciprocal axes of the conventional cell."], "caution": "Some of these results are doubtful; see the notes after them.", "structure": {"cell": {"a": 4.09, "c": 21.554}, "sites": [["Y", "3a", 0, 0, 0], ["Ga", "3b", 0, 0, 0.5], ["Se", "6c", 0, 0, 0.2579]], "relaxed_in": "r²SCAN+rVV10", "starting_structure": "a calculated one from the Alexandria database"}, "values": {"refractive_index_at_long_wavelengths": 2.93, "electronic_permittivity": 8.57, "refractive_index_at_589_nm": 3.31, "refractive_index_at_589_nm_by_polarisation": {"across c": 3.24, "along c": 3.43}, "birefringence_at_long_wavelengths": 0.113, "birefringence_at_589_nm": 0.194, "abbe_number": null, "onset_of_direct_absorption_at_1_per_μm_eV": 2.31, "onset_above_band_gap_eV": 1.43, "onset_of_direct_absorption_at_10_per_μm_eV": 3.05, "direct_absorption_at_589_nm_per_μm": 0.18, "efficiency_of_an_ideal_solar_cell_0.5_μm_thick_by_direct_absorption_percent": 5.0}, "ground_state": {"method": "r²SCAN+rVV10", "program": "dft", "energy_above_hull_meV_per_atom": 130, "magnetic_order": "none"}, "notes_on_the_results": {"notes": ["Every transition is moved up by 0.23 eV, which makes the least direct gap 1.86 eV, as in HSE06. The band gap in HSE06 is 0.88 eV, and without phonons nothing is absorbed between the two.", "The transition across r²SCAN+rVV10's least direct gap, at the zone-boundary point k = (0, 0, 1.5), is weak: its Kane energy 2|p|²/m is 0.46 eV, as a mean over polarisations (0.00 across c and 1.4 along c). The first transition at that point whose mean Kane energy is 1 eV or more lies 0.97 eV higher.", "Direct absorption that is under 1 per μm, but can still matter in a thick piece, begins at the least direct gap of 1.86 eV.", "The polarisations' onsets lie close together: their spread, from where one reaches 1 per μm to where all do, is 0.06 eV.", "Up to 9 eV, the mean ε₂, smoothed by 0.1 eV, has peaks of 21 at 3.9 eV, 17 at 4.7 eV and 2.8 at 8.6 eV.", "Light of 589 nm lies above the direct gap, so the index there is the real part of a complex one, which we haven't tested and which can change fast with the wavelength. The mean index rises by 0.3633 from 656 to 486 nm, for an Abbe number of 6.4, which doesn't count, since the crystal absorbs at or near those wavelengths.", "Sunlight (AM1.5G) offers 52.1 mA/cm² above the band gap of 0.88 eV, of which a film 500 nm thick on a mirror, with no reflection at its front, absorbs 9.8 by direct transitions. With only the radiative loss of a perfect absorber with that gap, a film's efficiency would be 5.0%. With so indirect a gap a real film also absorbs with a phonon's help, as silicon does, and could be far more efficient.", "The onsets share the error of HSE06's gap. In our tests on 27 semiconductors to which it gave under 1 eV, HSE06 missed the measured gap by 0.2 eV on average.", "The remaining notes are on the crystal's structure and ground state.", "At its size, the gap in r²SCAN+rVV10 is typically 20 to 40% too narrow, by our tests, and can be under half the real one."]}, "run_times": {"this_property": ["HSE06 single point with band energies (4 atoms, 196 k-points, bands at 2 k-points): 16 s on 16 vCPUs (AMD EPYC).", "r²SCAN+rVV10 single point with independent-particle optics (4 atoms, 392 k-points, 53 bands, k·p interpolation between the k-points): 28 s on 4 vCPUs (AMD EPYC).", "r²SCAN+rVV10 single point with independent-particle optics (4 atoms, 392 k-points, 1 k-point for the optics, 13 empty bands): 11 s on 4 vCPUs (AMD EPYC).", "Together these used 6.9 vCPU-minutes."]}}